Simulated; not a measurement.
{"formula": "SeS", "space_group": "C2", "property": "band gap under pressure", "method": {"name": "r²SCAN+rVV10, from cells of slightly less and more volume with the shape and atoms relaxed, at 0 K", "program": "dft", "known_error": "In our tests of r²SCAN on nine mostly stiff crystals without moments, the gap's dE/d ln V was on average 1.0 eV from the measured one and its dE/dP 7 meV per GPa, though a soft crystal's error per GPa can be many times that."}, "notes": ["Its molecules, chains or layers are only weakly bound to one another, so the modulus, and any slope per GPa, is rough.", "The remaining notes are on the crystal's structure and ground state.", "The gap in r²SCAN+rVV10 is typically 20 to 30% too narrow, by our tests."], "caution": "Some of these results are doubtful; see the notes after them.", "structure": {"cell": {"a": 8.059, "b": 5.379, "c": 5.013, "beta": 89.93}, "sites": [["Se", "4c", 0.1086, 0, 0.1683], ["S", "4c", 0.0966, 0.3586, 0.3541]], "relaxed_in": "r²SCAN+rVV10", "starting_structure": "a calculated one from the Alexandria database"}, "values": {"gap_slope_with_pressure_meV_per_GPa": 91.0, "gap_slope_with_log_volume_eV": -1.0, "least_direct_gap_slope_with_log_volume_eV": null, "hydrostatic_bulk_modulus_GPa": 11.0}, "ground_state": {"method": "r²SCAN+rVV10", "program": "dft", "energy_above_hull_meV_per_atom": 56, "band_gap_eV": 1.51, "magnetic_order": "none"}, "notes_on_the_results": {"notes": ["With 2% less and more volume (steps of 0.02 in ln V), and the shape and atoms relaxed, the pressure changes by +0.24 and −0.20 GPa, which is a bulk modulus of 11.0 GPa. Each 1% of volume changes a by 0.31%, b by 0.34% and c by 0.35%, and the angles too.", "The r²SCAN+rVV10 gap changes by +21 meV when squeezed and by −19 meV when stretched, so dE/d ln V is −1.00 eV and dE/dP is 91.0 meV per GPa.", "The least direct gap changes by +14 meV when squeezed and by −23 meV when stretched. Those make no single slope. The squeezed side alone gives a dE/d ln V of −0.71 eV and the stretched side −1.16, and neither counts as a result.", "A slope of under 1 eV in the volume is within the method's error, so even its sign is unsure.", "The remaining notes are on the crystal's structure and ground state.", "The crystal's relaxation moved far from the starting structure.", "Another structure of this formula, one built by analogy with a form of TeSe, in space group P1, lies 13 meV per atom below the crystal."]}, "run_times": {"this_property": ["r²SCAN+rVV10 relaxation in a fixed cell, 9 runs (4 atoms, 360 k-points): from 6 s (1 step) to 15 s (6 steps) on 16 vCPUs (AMD EPYC), summing to 89 s.", "r²SCAN+rVV10 single point with band energies, 3 runs (4 atoms, bands at 77 k-points): from 10 s (72 k-points) to 16 s (90 k-points) on 4 vCPUs, summing to 36 s.", "Together these used 26 vCPU-minutes."]}}